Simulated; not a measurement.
{"formula": "YFeCoSi2", "space_group": "I-4m2", "property": "relaxed structure and formation energy", "method": {"name": "r²SCAN", "program": "our DFT code", "known_error": "On magnetic metals in our tests, it missed measured formation enthalpies by 0.08 eV per atom and volumes by 2% on average. Its competing phases and elements may have used any of our builds. Put on one zero, their energies agreed within 0.13 meV per atom in nine of ten, but about one magnetic run in fifty ended in another state."}, "notes": ["A learned potential took the relaxation's first steps, and DFT finished it. No distortion of lower symmetry was looked for, except any that an order of spins or orbitals brings, so the crystal may be unstable against one.", "The hull is built from a list of measured and predicted phases of these elements, in the same method. Most of those were relaxed by a learned potential and then loosely by DFT, which in a few left the potential's cell as it was.", "In our tests the cohesive energies of 22 transition metals missed by 0.4 eV per atom on average, and a compound carries its elements' errors in proportion.", "The states at the Fermi level are averaged over about 0.1 eV.", "Our list of phases has no other structure of this formula, so none was compared.", "r²SCAN puts the magnetic metals Cr, Fe and Co too low in energy beside many of their compounds, so one that has been made can seem unstable, most of all where that element is among its competing phases. In our tests, the formation energies of CoSb, Co₂P, Zr₂Co, HfCo₂, FeGe, FeSi and Cr₃Si lay about 0.1 to 0.2 eV per atom above measured ones, but those of Pt's alloys with Cr or Fe (CrPt₃, FePt, FePt₃ and Fe₃Pt) lay about as far below."], "caution": "Some of these results are doubtful; see the notes after them.", "values": {"formation_energy_eV_per_atom": -0.65, "energy_above_hull_meV_per_atom": 19, "cohesive_energy_eV_per_atom": 5.22, "band_gap_eV": 0.0, "states_at_fermi_level_per_eV_per_atom": 0.42, "unenhanced_sommerfeld_coefficient_mJ_per_K2_per_mol_of_atoms": 0.99, "density_g_per_cm3": 5.88, "volume_Å3_per_atom": 14.68, "magnetic_order": "ferrimagnetic", "kind_of_order_is_decided_in_this_method": true, "net_moment_μB_per_formula_unit": 0.22, "dimensions_of_bonding": 3, "is_polar": false, "nearest_neighbours_Å": {"Co–Si": 2.26, "Fe–Si": 2.26, "Y–Si": 3.05}, "neighbours": {"Y": "8 Si at 3.05 Å, 4 Fe at 3.09 Å and 4 Co at 3.09 Å [2 more Si at 3.50 Å]", "Fe": "4 Si at 2.26 Å, 4 Co at 2.77 Å and 4 Y at 3.09 Å", "Co": "4 Si at 2.26 Å, 4 Fe at 2.77 Å and 4 Y at 3.09 Å", "Si": "2 Fe at 2.26 Å, 2 Co at 2.26 Å, 1 Si at 2.54 Å and 4 Y at 3.05 Å [1 more Y at 3.50 Å]"}, "shortest_distances_of_other_pairs_Å": {"Y–Y": 3.92, "Fe–Fe": 3.92, "Co–Co": 3.92}, "lowest_mixture_of_other_formulas": [{"formula": "YCo2Si2", "space_group": "I4/mmm", "share_of_atoms": 0.5, "formation_energy_eV_per_atom": -0.76, "structure_is_from": "the Materials Project"}, {"formula": "YFe2Si2", "space_group": "I4/mmm", "share_of_atoms": 0.5, "formation_energy_eV_per_atom": -0.578, "structure_is_from": "the Materials Project"}], "energy_above_that_mixture_meV_per_atom": 19}, "structure": {"cell": {"a": 3.921, "c": 9.548}, "sites": [["Y", "2a", 0, 0, 0], ["Fe", "2c", 0, 0.5, 0.25], ["Co", "2d", 0, 0.5, 0.75], ["Si", "4e", 0, 0, 0.3669]], "relaxed_in": "r²SCAN", "before_relaxation": {"source": "a calculated one from the Open Quantum Materials Database", "space_group": "I-4m2", "cell": {"a": 3.924, "c": 9.593}, "sites": [["Y", "2a", 0, 0, 0], ["Fe", "2c", 0, 0.5, 0.25], ["Co", "2d", 0, 0.5, 0.75], ["Si", "4e", 0, 0, 0.3676]]}}, "repeats": [{"of": "relaxation and ground state", "report": ["VASP relaxed YFeCoSi₂ again in r²SCAN, from our DFT code's structure but with its own starting spins, with VASP's own PAW files and energies of the elements. Our DFT code's values are in brackets.", "It has space group I-4m2, with a = 3.921 Å (3.921 Å), c = 9.546 Å (9.548 Å), and no atom shifted by more than 0.001 Å within the cell.", "Formation energy: −0.648 eV per atom (−0.650).", "Volume: 14.68 Å³ per atom (14.68).", "Gap: 0.00 eV (0.00).", "Net moment: 0.17 μB per formula unit (0.22).", "Largest site moment: 0.79 μB (0.80).", "Magnetism: ferrimagnetic, with a net moment of 0.17 μB per formula unit (μ₀M = 0.027 T). Spins are opposed in all of the Co–Fe pairs at 2.77 Å and in none of the Co–Co pairs at 3.92 Å. The moments within atomic spheres, whose radii are about 0.4 of each atom's shortest bond and so grow with it, are Fe 0.79, Co −0.55 μB. DFT often gives a metal weak moments that the real one lacks, so these may not be real.", "This is the lowest state found from 15 collinear starts. On the structure relaxed from parallel spins, rougher runs with fewer k-points give the states these energies in meV per Fe or Co atom, by the share of pairs that are opposed: this order (all of Co–Fe at 2.77 Å, none of Fe–Fe at 3.92 Å and all of Co–Fe at 4.77 Å), 0; all of Co–Fe at 2.77 Å, none of Fe–Fe at 3.92 Å and none of Co–Fe at 4.77 Å (0.6 μB on Fe and 0.4 μB on Co), +5.3; all of Co–Fe at 2.77 Å, none of Fe–Fe at 3.92 Å and none of Co–Fe at 4.77 Å, +5.3. Some spins of a parallel start turned over by themselves, so there is no relaxed parallel state to compare with. The list leaves out further states, from +5.6 up."], "run_times": {"this_calculation": ["The learned potential PET-OMat, finite-difference Hessian to precondition DFT's relaxation, 10 runs: from 8 s (5 atoms) to 16 s (10 atoms) on 4 vCPUs (AMD EPYC), summing to 1.7 min."]}}], "notes_on_the_results": {"notes": ["The formation energy is relative to hcp Y (ferromagnetic in r²SCAN, unlike the real metal; the moments lower that metal by about 40 meV per Y atom), ferromagnetic bcc Fe, ferromagnetic fcc Co (lower in r²SCAN than its usual form) and diamond Si.", "The relaxed crystal is itself among the listed phases, one built by analogy with a form of NdFeCoSi₂.", "DFT often gives a metal weak moments that the real one lacks, so this one's may not be real."]}, "run_times": {"relaxation_and_ground_state": ["The learned potential PET-OMat, first guess at the structure, which DFT may not use (5 atoms): 12 s on 4 vCPUs (Intel Xeon).", "Our DFT code, r²SCAN single point, 3 runs (spin-polarised): from 63 s (5 atoms, 128 k-points) to 4.3 min (10 atoms, 288 k-points, light settings) on 4 vCPUs (AMD EPYC), summing to 6.5 min.", "Our DFT code, r²SCAN single point (20 atoms, 144 k-points, spin-polarised, light settings): 6.2 min on 16 vCPUs (AMD EPYC).", "Our DFT code, r²SCAN relaxation, 4 runs (5 atoms, 512 k-points): from 13 s (5 steps) to 33 s (spin-polarised, 7 steps) on 4 vCPUs (AMD EPYC), summing to 1.7 min.", "Our DFT code, r²SCAN relaxation, 5 runs (spin-polarised): from 17 s (5 atoms, 1,125 k-points, 6 steps) to 42 s (10 atoms, 240 k-points, 8 steps) on 16 vCPUs (AMD EPYC), summing to 2.1 min.", "Our DFT code, r²SCAN single point, 14 runs: from 7 s (5 atoms, 576 k-points, light settings) to 39 s (10 atoms, 288 k-points, spin-polarised, light settings) on 4 vCPUs (AMD EPYC), summing to 5.1 min.", "Our DFT code, r²SCAN single point, 4 runs (10 atoms, spin-polarised): from 17 s (288 k-points, light settings) to 54 s (588 k-points) on 16 vCPUs (AMD EPYC), summing to 1.9 min.", "Our DFT code, r²SCAN single point with band energies (5 atoms, 1,125 k-points, bands at 284 k-points, spin-polarised): 16 s on 16 vCPUs (AMD EPYC).", "Together these used 3.7 vCPU-hours."]}}